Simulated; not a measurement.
{"formula": "Hf2ZrAs2", "space_group": "P4/mbm", "property": "relaxed structure and formation energy", "method": {"name": "r²SCAN", "program": "dft", "known_error": "On compounds other than oxides and halides in our tests, it missed measured formation enthalpies by 0.06 eV per atom and volumes by 1.6% on average. Its competing phases and elements may have used any of our builds. Put on one zero, their energies agreed within 0.13 meV per atom in nine of ten, but about one magnetic run in fifty ended in another state."}, "notes": ["A learned potential took the relaxation's first steps, and DFT finished it. No distortion of lower symmetry was looked for, except any that an order of spins or orbitals brings, so the crystal may be unstable against one.", "The values with spin–orbit coupling rest on a further run, with no atom moved. All the others leave it out.", "The hull is built from a list of measured and predicted phases of these elements, in the same method. Most of those were relaxed by a learned potential and then loosely by DFT, which in a few left the potential's cell as it was.", "In our tests the cohesive energies of 22 transition metals missed by 0.4 eV per atom on average, and a compound carries its elements' errors in proportion.", "The states at the Fermi level are averaged over about 0.1 eV.", "The formation energy is relative to hcp Hf, ω-Zr (lower in r²SCAN than its usual form) and black As (not its usual form).", "Our list of phases has no other structure of this formula, so none was compared."], "structure": {"cell": {"a": 7.274, "c": 3.583}, "sites": [["Hf", "4g", 0.154, 0.654, 0], ["Zr", "2b", 0, 0, 0.5], ["As", "4h", 0.3557, 0.8557, 0.5]], "relaxed_in": "r²SCAN", "before_relaxation": {"source": "a calculated one from the Alexandria database", "space_group": "P4/mbm", "cell": {"a": 7.31, "c": 3.583}, "sites": [["Hf", "4g", 0.1545, 0.6545, 0], ["Zr", "2b", 0, 0, 0.5], ["As", "4h", 0.3563, 0.8563, 0.5]]}}, "values": {"formation_energy_eV_per_atom": -1.007, "energy_above_hull_meV_per_atom": 74, "cohesive_energy_eV_per_atom": 5.84, "band_gap_eV": 0.0, "states_at_fermi_level_per_eV_per_atom": 0.45, "unenhanced_sommerfeld_coefficient_mJ_per_K2_per_mol_of_atoms": 1.07, "density_g_per_cm3": 10.48, "volume_Å3_per_atom": 18.96, "magnetic_order": "none", "formation_energy_with_spin_orbit_eV_per_atom": -1.008, "band_gap_with_spin_orbit_eV": 0.0, "states_at_fermi_level_with_spin_orbit_per_eV_per_atom": 0.45, "dimensions_of_bonding": 3, "is_polar": false, "nearest_neighbours_Å": {"Hf–As": 2.74, "Zr–As": 2.79}, "neighbours": {"Hf": "6 As (2 at 2.74 and 4 at 2.81 Å), 3 Hf (1 at 3.17 and 2 at 3.58 Å) and 4 Zr at 3.29 Å [distorted HfAs₆ trigonal prism]", "Zr": "4 As at 2.79 Å, 8 Hf at 3.29 Å and 2 Zr at 3.58 Å", "As": "6 Hf (2 at 2.74 and 4 at 2.81 Å), 2 Zr at 2.79 Å and 1 As at 2.97 Å"}, "lowest_mixture_of_other_formulas": [{"formula": "Hf3As2", "space_group": "Pnma", "share_of_atoms": 0.667, "formation_energy_eV_per_atom": -1.02, "structure_is_from": "the Materials Project"}, {"formula": "Zr3As2", "space_group": "Pnma", "share_of_atoms": 0.333, "formation_energy_eV_per_atom": -1.201, "structure_is_from": "the Materials Project"}], "energy_above_that_mixture_meV_per_atom": 74}, "notes_on_the_results": {"notes": ["Through its 6 As, Hf shares faces with 3 Hf, edges with 6 Hf and 4 Zr, and corners with 8 Hf (Hf–As–Hf 145°) and 4 Zr. Through its 4 As, Zr shares edges with 8 Hf, and corners with 8 Hf and 4 Zr (Zr–As–Zr 134°).", "No lower state came from starting with parallel or opposed spins."]}, "run_times": {"relaxation_and_ground_state": ["The learned potential PET-MAD, first guess at the structure, which DFT may not use (10 atoms): 10 s on 4 vCPUs (Intel Xeon).", "r²SCAN single point, 8 runs (10 atoms): from 19 s (160 k-points, light settings) to 38 s (448 k-points) on 4 vCPUs (Intel Xeon), summing to 3.6 min.", "r²SCAN single point, 3 runs (20 atoms, spin-polarised, light settings): from 20 s (80 k-points) to 34 s (96 k-points) on 16 vCPUs (Intel Xeon), summing to 76 s.", "r²SCAN relaxation (10 atoms, 192 k-points, 5 steps): 24 s on 4 vCPUs (Intel Xeon).", "r²SCAN single point with band energies (10 atoms, 224 k-points, bands at 138 k-points): 16 s on 16 vCPUs (Intel Xeon).", "r²SCAN single point with density of states (10 atoms, 108 k-points, 864-point k-mesh for the density of states): 34 s on 4 vCPUs (Intel Xeon).", "r²SCAN+SOC single point with density of states (10 atoms, 108 k-points, 864-point k-mesh for the density of states): 57 s on 16 vCPUs (Intel Xeon).", "Together these used 59 vCPU-minutes."]}}